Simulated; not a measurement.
{"material": "amorphous Si₂₉Ag₈S₆₃", "nominal_atomic_percent": {"Ag": 8.0, "S": 63.0, "Si": 29.0}, "how_its_cells_were_made": "The learned potential PET-MAD-S 1.6 cooled 6 melts of about 100 atoms (starting temperature 1700 to 2000 K) at 19 to 22 K/ps, under 1 GPa and with its pressure corrected to DFT's, to 45% of their starting temperature, and then to 300 K in a few ps. VASP, in r²SCAN+rVV10 without spin, then relaxed each glass's atoms and volume at 0 K. The melts were cooled under a load, which was chosen to bring six trial glasses near their measured densities. So fast a quench leaves more disorder than a real glass has, and the composition may really crystallise or unmix.", "cell": "Number 2 of 6. One cell's values scatter about the glass's.", "atoms_in_the_cell": {"Ag": 8, "S": 63, "Si": 29}, "structure": {"method": "A learned potential's quench, last relaxed in r²SCAN+rVV10 by our DFT code.", "cubic_cell_side_angstrom": 13.231, "positions_angstrom": {"Ag": [[8.45, 11.87, 7.34], [12.78, 8.73, 12.93], [11.89, 5.32, 2.17], [2.04, 4.8, 3.29], [10.14, 9.85, 0.4], [2.67, 11.25, 12.07], [6.96, 10.05, 0.37], [4.69, 1.56, 10.35]], "S": [[10.73, 8.15, 4.66], [3.36, 2.34, 2.11], [4.92, 12.25, 1.46], [9.35, 11.44, 5.14], [4.21, 5.81, 2.84], [8.67, 2.95, 8.01], [3.77, 13.06, 7.29], [7.03, 3.99, 1.72], [1.79, 3.51, 9.68], [13.01, 8.4, 7.2], [4.08, 9.25, 2.99], [2.12, 7.39, 0.56], [5.93, 0.48, 4.37], [8.07, 8.68, 10.4], [11.88, 2.95, 10.54], [9.68, 3.68, 3.55], [5.92, 11.67, 4.84], [0.89, 8.28, 3.85], [5.17, 3.47, 8.81], [11.61, 7.75, 1.46], [4.12, 5.0, 12.47], [8.68, 0.91, 1.39], [7.04, 5.05, 5.19], [4.42, 12.34, 10.72], [2.45, 4.42, 6.61], [5.71, 7.66, 0.16], [12.73, 11.7, 6.48], [2.33, 10.32, 8.6], [10.72, 10.65, 11.23], [0.5, 3.56, 0.19], [5.68, 1.76, 12.84], [4.37, 7.92, 10.37], [0.83, 9.81, 11.27], [7.5, 8.59, 5.29], [0.21, 12.93, 10.0], [0.25, 0.71, 2.27], [11.16, 0.88, 4.5], [8.35, 2.2, 11.35], [7.68, 1.23, 5.12], [8.37, 6.86, 2.32], [9.18, 6.4, 7.79], [1.31, 6.9, 9.97], [8.54, 10.13, 2.31], [7.0, 0.22, 8.58], [10.33, 4.0, 0.26], [12.34, 5.13, 7.75], [12.04, 11.0, 3.0], [13.1, 1.99, 7.13], [1.72, 10.72, 1.29], [2.34, 0.68, 12.76], [5.24, 2.74, 6.85], [11.55, 0.61, 12.75], [10.31, 0.12, 9.23], [6.09, 6.97, 7.83], [10.03, 9.81, 7.93], [5.52, 10.2, 8.14], [7.09, 5.5, 10.79], [2.54, 12.21, 4.23], [1.17, 1.34, 5.66], [3.19, 7.61, 6.82], [11.29, 7.3, 10.27], [7.67, 11.98, 12.07], [13.09, 3.96, 3.92]], "Si": [[8.62, 1.36, 9.45], [13.05, 1.84, 4.05], [10.09, 9.06, 9.91], [12.82, 6.97, 8.74], [7.61, 0.66, 12.74], [11.86, 2.71, 12.68], [7.13, 1.81, 7.08], [2.14, 8.78, 2.17], [7.67, 6.88, 9.24], [1.52, 1.9, 1.1], [8.86, 8.5, 3.6], [3.95, 11.59, 5.72], [5.37, 6.5, 11.62], [3.38, 11.22, 2.56], [3.69, 9.66, 7.1], [8.03, 5.05, 3.31], [0.78, 3.8, 7.8], [12.68, 10.9, 10.17], [11.29, 11.95, 4.85], [8.93, 3.0, 1.67], [3.29, 4.55, 8.58], [12.13, 8.85, 3.21], [3.16, 6.88, 8.9], [4.03, 6.43, 0.9], [7.59, 6.76, 6.35], [12.14, 10.23, 7.9], [11.76, 0.83, 10.62], [4.03, 11.6, 8.85], [4.11, 0.86, 0.74]]}}, "density": {"method": "The volume that VASP's r²SCAN+rVV10 gave after the learned potential's quench.", "known_error": "It was about 4% under the measured density in 32 chalcogenide glasses and films.", "g_per_cm3": 2.65}, "thermal_conductivity": {"method": "Calculated by the harmonic theory of Allen and Feldman, in r²SCAN+rVV10 without spin, by our plane-wave PAW DFT code. That relaxed the cell's atoms again at its volume, to 0.003 eV/Å, and found its force constants by perturbation theory, at 420 eV and Γ. They were interpolated to 4×4×4 wavevectors, with the long-ranged forces of the Born charges. A mode's diffusivity sums its couplings to the others by the heat flux, and we gave that sum's delta function a Gaussian's standard deviation of 0.75 meV, which is four spacings of the lower half of the modes. The modes have Bose–Einstein statistics, and the structure is frozen at every temperature. Anharmonicity, the long free paths of sound waves, any electrons' heat and a film's interfaces are left out.", "known_error": "It usually reads low, and it failed its check on changes. For about 35 chalcogenide glasses and films at room temperature, it gave a median of about 0.75 of the measured value, and 0.6 to 1.15 for eight in ten. Most bulk selenides read about 0.7, as did Ge₂Sb₂Te₅, the best-measured film, while one laboratory's films and two Te-rich glasses mostly read high. It followed the changes among bulk Ge–Ga–Se glasses, but among like tellurides it did worse than assuming none. Other temperatures are unchecked, and many such glasses soften or crystallise below 600 K.", "at_300_k_w_per_m_k": 0.306, "along_x_y_and_z_at_300_k_w_per_m_k": [0.299, 0.301, 0.318], "by_temperature_w_per_m_k": {"100 K": 0.221, "150 K": 0.26, "200 K": 0.283, "250 K": 0.297, "300 K": 0.306, "400 K": 0.317, "500 K": 0.322, "600 K": 0.326}}, "dielectric_response": {"method": "Perturbation theory in r²SCAN+rVV10 by our DFT code, on one shifted k-point, with the ions' part from the harmonic modes at Γ. One soft mode can dominate that part in a cell.", "known_error": "These weren't checked against measurements, and defect levels in a quenched cell's gap can inflate them. In 99 chalcogenide cells the electronic constant was a median 6% above that of a method in VASP, and the static one 9%.", "electronic_dielectric_constant": 4.97, "static_dielectric_constant": 7.35, "mean_born_charges_e": {"Ag": 0.95, "S": -1.29, "Si": 2.54}}, "run_times": ["r²SCAN+rVV10 relaxation, perturbation theory with a field and Allen–Feldman sums in our DFT code (100 atoms): 559 s on 16 vCPUs (AMD EPYC)."]}